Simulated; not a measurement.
{"formula": "Bi2Cu2O2TeS", "space_group": "P4mm", "property": "Seebeck coefficient against doping and temperature", "of": {"carriers": "holes"}, "method": {"name": "Boltzmann equation at a constant relaxation time, on r²SCAN's bands with spin–orbit coupling", "program": "The DFT code and BoltzTraP2 26.3.1", "known_error": "In our tests on six undoped semimetals at 300 K, it had the wrong sign in four, and missed the measured coefficients by 9 to 177 μV/K. In later tests with the DFT code on ScAs and WSi₂, whose bands overlap by over 1 eV, it had the right signs, and missed their small coefficients by up to 7 μV/K. In our tests on 18 doped crystals with gaps under 1 eV in r²SCAN, it missed 76 measured coefficients by 24 μV/K in the median, and nine in ten by under 100. Our checks add no k-points between the lines that a note describes, so a value can occasionally be off by several times what they show, above all where many bands cross near an edge, as in a supercell."}, "notes": ["Each mass is that of one parabolic band with as many holes and the same conductivity or Seebeck coefficient. Those are of the holes alone, and count the undoped crystal's own among them.", "While one sign of carrier conducts, the coefficient depends on how the relaxation time changes with energy, and not on its length. The second set of values has scattering in proportion to the density of states, which in doped crystals missed measurements by more, nearly always falling short, and sometimes had the wrong sign.", "Doping only moves the Fermi level in the static crystal's bands, which is crude at 10²¹ per cm³. Phonon drag and polarons are left out, and whether the crystal can be so doped or so heated isn't calculated.", "The remaining notes are on the crystal's structure and ground state.", "r²SCAN binds monovalent Cu in oxides too weakly against divalent Cu and the metal, by about 0.1 eV for each Cu atom in our test against measurement. So it makes Cu₂O unstable against CuO and Cu, though the real one is stable.", "The ground state's two gaps alone don't show whether spin–orbit coupling has inverted the bands.", "r²SCAN puts Cu's and Ag's filled d levels too high, so such a compound's gap is typically 0.6 to 1.1 eV too narrow, and can close.", "With spin–orbit coupling a gap in r²SCAN is usually too narrow, unless the bands are inverted, so it needn't be nearer the real one than the gap without."], "caution": "Some of these results are doubtful; see the notes after them.", "values": {"net_doping_per_cm3": [1e+18, 1e+19, 1e+20, 1e+21], "seebeck_coefficient_microvolt_per_K": {"300 K": [47, 138, 236, 76], "600 K": [29, 43, 151, 120], "900 K": [6, 11, 65, 134]}, "seebeck_coefficient_with_scattering_by_density_of_states_microvolt_per_K": {"300 K": [-117, -119, 51, 46], "600 K": [-107, -108, -95, 66], "900 K": [-86, -87, -89, 21]}, "seebeck_coefficient_by_axis_microvolt_per_K": {"a": {"300 K": [47, 138, 236, 74], "600 K": [29, 43, 150, 119], "900 K": [13, 18, 70, 134]}, "c": {"300 K": [75, 144, 278, 112], "600 K": [47, 70, 207, 147], "900 K": [-154, -144, -50, 139]}}, "conductivity_over_relaxation_time_1e18_per_ohm_m_s": {"300 K": [1.4, 1.4, 5.1, 40], "600 K": [5.8, 5.8, 6.9, 34], "900 K": [11, 11, 11, 31]}, "conductivity_over_relaxation_time_by_axis_1e18_per_ohm_m_s": {"a": {"300 K": [2.0, 2.1, 7.4, 58], "600 K": [8.4, 8.4, 10, 50], "900 K": [16, 16, 16, 44]}, "c": {"300 K": [0.096, 0.099, 0.31, 3.7], "600 K": [0.39, 0.39, 0.54, 3.6], "900 K": [1.4, 1.4, 1.3, 3.3]}}, "undoped_seebeck_coefficient_microvolt_per_K": {"300 K": 36, "600 K": 28, "900 K": 5}, "undoped_seebeck_coefficient_with_scattering_by_density_of_states_microvolt_per_K": {"300 K": -116, "600 K": -107, "900 K": -86}, "undoped_seebeck_coefficient_by_axis_microvolt_per_K": {"a": {"300 K": 36, "600 K": 27, "900 K": 12}, "c": {"300 K": 68, "600 K": 44, "900 K": -154}}, "undoped_conductivity_over_relaxation_time_1e18_per_ohm_m_s": {"300 K": 1.4, "600 K": 5.8, "900 K": 11}, "undoped_conductivity_over_relaxation_time_by_axis_1e18_per_ohm_m_s": {"a": {"300 K": 2.0, "600 K": 8.4, "900 K": 16}, "c": {"300 K": 0.096, "600 K": 0.38, "900 K": 1.4}}, "undoped_carriers_of_each_sign_per_cm3": {"300 K": 1.1e+19, "600 K": 5.5e+19, "900 K": 1.2e+20}, "fermi_level_below_the_valence_band_top_eV": {"300 K": [-0.07, -0.06, -0.01, 0.09], "600 K": [-0.11, -0.11, -0.07, 0.07], "900 K": [-0.15, -0.15, -0.12, 0.04]}, "conductivity_mass_in_electron_masses": {"300 K": [0.57, 0.57, 0.58, 0.71], "600 K": [0.7, 0.7, 0.71, 0.83], "900 K": [0.85, 0.85, 0.86, 0.97]}, "seebeck_mass_in_electron_masses": {"300 K": [3.3, 3.3, 3.2, 2.6], "600 K": [2.7, 2.7, 2.6, 2.3], "900 K": [2.3, 2.3, 2.3, 2.1]}, "highest_power_factor_over_relaxation_time_1e10_W_per_m_K2_s": {"300 K": 35, "600 K": 53, "900 K": 55}, "doping_at_that_power_factor_per_cm3": {"300 K": 3e+20, "600 K": 6e+20, "900 K": 1e+21}, "seebeck_coefficient_at_that_power_factor_microvolt_per_K": {"300 K": 166, "600 K": 154, "900 K": 134}, "gap_of_these_bands_eV": 0.05}, "structure": {"cell": {"a": 3.95, "c": 9.153}, "sites": [["Bi", "1a", 0, 0, 0], ["Bi", "1b", 0.5, 0.5, 0.2714], ["Cu", "2c", 0.5, 0, 0.6741], ["O", "2c", 0.5, 0, 0.1291], ["Te", "1a", 0, 0, 0.4708], ["S", "1b", 0.5, 0.5, 0.8112]], "relaxed_in": "r²SCAN", "starting_structure": "a calculated one from the Open Quantum Materials Database"}, "ground_state": {"method": "r²SCAN", "program": "dft", "energy_above_hull_meV_per_atom": 20, "magnetic_order": "none"}, "notes_on_the_results": {"notes": ["The undoped crystal's own electrons and holes change the coefficient by 10 μV/K or more up to 10²⁰ per cm³ at 300 K, up to 10²⁰ at 600 K and up to 10²¹ at 900 K, and the second set's often at heavier doping and lower temperature too. Those values hang on the gap, and on giving electrons and holes the same relaxation time. r²SCAN usually makes a gap too narrow. HSE06 gives these bands a gap of 0.27 eV.", "The bands have a gap of 0.05 eV, against a gap of 0.28 eV without spin–orbit coupling. A narrow gap or an overlap can change much with the method, and these results with it.", "Within 0.3 eV of their top, the valence bands have maxima at X (2 valleys) and at Z (one valley, 0.04 eV lower). Valleys with a barrier of under 15 meV between them count as one. Where two bands cross, the interpolation can make the crossing look like a valley.", "The sums count the calculated bands' states within 1.2 eV of the band edges, with BoltzTraP2's limit on the Fermi function's argument (fd._FD_XMAX) set to 60. For the second set, our script finds the mean squared velocity at each energy in bins of 0.005 meV, on up to eight randomly shifted k-meshes.", "BoltzTraP2 interpolated the bands from 1,483 k-points that symmetry leaves distinct, and misses further points near the edges by about 1 meV. The crystal's lattice planes lie up to 9.2 Å apart, so each k-point near a band edge was put on a line of 16 across the zone, at right angles to those planes. As a check, the sums were repeated with lines of half as many, and with a Fourier series that is smoother from one line to the next, and on a coarser mesh of the interpolated bands, each time with other random shifts. That changes the given tables of Seebeck coefficients and conductivities by 4% or less, with a coefficient's size taken as at least 86 μV/K and at most 500.", "The undoped values hang on the gap, and the coefficient above all on the assumption that electrons and holes have the same relaxation time. At 300, 600 and 900 K the two sets disagree even in its sign, so the bands alone don't settle it.", "The values without an axis are for grains of all orientations side by side. It can conduct under 5% as well along c as it does at best, so the coefficient there is of little use, and a few carriers of the other sign can set it.", "The highest power factor is sought among the dopings of 10¹⁷ to 10²¹ per cm³ that give the coefficient the carriers' own sign, and leave the Fermi level within 0.5 eV of the gap. At 900 K it is still rising at one of those limits."]}, "run_times": {"this_property": ["r²SCAN+SOC single point with band energies, 4 runs (8 atoms, 128 k-points): from 14 s (bands at 139 k-points) to 89 s (bands at 246 k-points) on 16 vCPUs, summing to 3.0 min.", "r²SCAN+SOC single point with band energies, 4 runs (8 atoms, 128 k-points, bands at 213 k-points): 4.9 to 6.6 min each on 4 vCPUs (Intel Xeon), summing to 23 min.", "BoltzTraP2, band interpolation and Boltzmann transport, 4 runs (8 atoms, 12 bands): from 33 s to 72 s (both of those: 1,483 irreducible k-points) on 4 vCPUs (Intel Xeon), summing to 3.3 min.", "BoltzTraP2, band interpolation and search for valleys (8 atoms, 12 bands, 637 irreducible k-points): 22 s on 4 vCPUs (Intel Xeon).", "Together these used 2.6 vCPU-hours."]}}